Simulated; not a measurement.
{"formula": "MgCd3O4", "space_group": "P-43m", "property": "Seebeck coefficient against doping and temperature", "of": {"carriers": "holes"}, "method": {"name": "Boltzmann equation at a constant relaxation time, on r²SCAN's bands with spin–orbit coupling", "program": "The DFT code and BoltzTraP2 26.3.1", "known_error": "In our tests on 18 doped crystals with gaps under 1 eV in r²SCAN, it missed 76 measured coefficients by 24 μV/K in the median, and nine in ten by under 100."}, "notes": ["BoltzTraP2 interpolated the bands from 124 k-points that symmetry leaves distinct, and misses further points near the edges by about 1 meV.", "Each mass is that of one parabolic band with as many holes and the same conductivity or Seebeck coefficient. Those are of the holes alone, and count the undoped crystal's own among them.", "While one sign of carrier conducts, the coefficient depends on how the relaxation time changes with energy, and not on its length. The second set of values has scattering in proportion to the density of states, which in doped crystals missed measurements by more, nearly always falling short, and sometimes had the wrong sign.", "Doping only moves the Fermi level in the static crystal's bands, which is crude at 10²¹ per cm³. Phonon drag and polarons are left out, and whether the crystal can be so doped or so heated isn't calculated.", "The remaining notes are on the crystal's structure and ground state.", "The gap of an oxide of Zn, Cd, In or tetravalent Sn in r²SCAN is often half the real one."], "caution": "Some of these results are doubtful; see the notes after them.", "structure": {"cell": {"a": 4.938}, "sites": [["Mg", "1a", 0, 0, 0], ["Cd", "3c", 0, 0.5, 0.5], ["O", "4e", 0.2315, 0.2315, 0.2315]], "relaxed_in": "r²SCAN", "starting_structure": "a calculated one from the Alexandria database"}, "values": {"net_doping_per_cm3": [1e+18, 1e+19, 1e+20, 1e+21], "seebeck_coefficient_microvolt_per_K": {"300 K": [807, 608, 411, 218], "600 K": [840, 665, 467, 268], "900 K": [-252, 557, 489, 291]}, "seebeck_coefficient_with_scattering_by_density_of_states_microvolt_per_K": {"300 K": [745, 547, 352, 183], "600 K": [-596, 576, 455, 263], "900 K": [-422, -542, 201, 294]}, "conductivity_over_relaxation_time_1e18_per_ohm_m_s": {"300 K": [0.01, 0.1, 1.0, 10], "600 K": [0.0096, 0.095, 0.95, 9.4], "900 K": [0.075, 0.097, 0.86, 8.5]}, "undoped_seebeck_coefficient_microvolt_per_K": {"600 K": -546, "900 K": -350}, "undoped_seebeck_coefficient_with_scattering_by_density_of_states_microvolt_per_K": {"600 K": -611, "900 K": -377}, "undoped_conductivity_over_relaxation_time_1e18_per_ohm_m_s": {"600 K": 0.0043, "900 K": 0.11}, "undoped_carriers_of_each_sign_per_cm3": {"600 K": 3e+16, "900 K": 8.8e+17}, "fermi_level_below_the_valence_band_top_eV": {"300 K": [-0.17, -0.11, -0.05, 0.02], "600 K": [-0.4, -0.28, -0.16, -0.04], "900 K": [-0.61, -0.46, -0.29, -0.1]}, "conductivity_mass_in_electron_masses": {"300 K": [2.8, 2.8, 2.8, 2.8], "600 K": [3.0, 3.0, 3.0, 3.0], "900 K": [3.3, 3.3, 3.3, 3.3]}, "seebeck_mass_in_electron_masses": {"300 K": [11, 11, 11, 11], "600 K": [8.8, 8.8, 8.8, 8.5], "900 K": [7.0, 7.0, 7.0, 6.8]}, "highest_power_factor_over_relaxation_time_1e10_W_per_m_K2_s": {"300 K": 48, "600 K": 67, "900 K": 72}, "doping_at_that_power_factor_per_cm3": {"300 K": 1e+21, "600 K": 1e+21, "900 K": 1e+21}, "seebeck_coefficient_at_that_power_factor_microvolt_per_K": {"300 K": 218, "600 K": 268, "900 K": 291}, "gap_of_these_bands_eV": 0.86}, "ground_state": {"method": "r²SCAN", "program": "dft", "energy_above_hull_meV_per_atom": 110, "magnetic_order": "none"}, "notes_on_the_results": {"notes": ["The undoped crystal's own electrons and holes change the coefficient by 10 μV/K or more up to 10¹⁸ per cm³ at 600 K and up to 10¹⁹ at 900 K, and the second set's often at heavier doping and lower temperature too. Those values, of which some even have their sign reversed, hang on the gap, and on giving electrons and holes the same relaxation time. r²SCAN usually makes a gap too narrow. HSE06 gives these bands a gap of 1.83 eV.", "The bands have a gap of 0.86 eV, against a gap of 0.86 eV without spin–orbit coupling.", "Within 0.3 eV of their top, the valence bands have maxima at M (3 valleys), at Γ (one valley, 0.01 eV lower) and at Γ (one valley, shared by 2 bands, 0.03 eV lower). Valleys with a barrier of under 15 meV between them count as one.", "The undoped values hang on the gap, and the coefficient above all on the assumption that electrons and holes have the same relaxation time. At 600 K they hold only for a perfect crystal, since a real one's defects can outnumber so few carriers. At 600 K the coefficient can be tens of μV/K off, since the sums count no state over 18 kT from the Fermi level. At 300 K the gap is too wide for the sums to give them.", "The highest power factor is sought among the dopings of 10¹⁷ to 10²¹ per cm³ that give the coefficient the carriers' own sign, and leave the Fermi level within 0.5 eV of the gap. At 300, 600 and 900 K it is still rising at one of those limits.", "The remaining notes are on the crystal's structure and ground state.", "Another structure of this formula, one built by analogy with a form of CaCd₃O₄, in space group Cmmm, lies 49 meV per atom below the crystal."]}, "run_times": {"this_property": ["r²SCAN+SOC single point with band energies, 2 runs (8 atoms, 256 k-points): 9 s (bands at 28 k-points) and 15 s (bands at 116 k-points) on 16 vCPUs (AMD EPYC).", "r²SCAN+SOC single point with band energies (8 atoms, 256 k-points, bands at 8 k-points): 15 s on 4 vCPUs (AMD EPYC).", "BoltzTraP2, band interpolation and Boltzmann transport (8 atoms, 18 bands, 124 irreducible k-points): 6 s on 4 vCPUs (AMD EPYC).", "BoltzTraP2, band interpolation and search for valleys (8 atoms, 18 bands, 124 irreducible k-points): 4 s on 4 vCPUs (AMD EPYC).", "Together these used 8.1 vCPU-minutes."]}}